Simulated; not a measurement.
{"formula": "La6SnSe5", "space_group": "C2/m", "property": "band gap", "method": {"name": "HSE06, without phonons or spin–orbit coupling, but for the values that name the coupling", "program": "dft", "known_error": "In our tests HSE06 closed several narrow gaps, of up to 0.3 eV, and an optical one of 0.75 eV. A zero can also be false where the real crystal has a lower symmetry."}, "notes": ["The calculation keeps the crystal's symmetry, so it could miss a gap that needs orbitals or charges to order, or atoms to pair."], "structure": {"cell": {"a": 7.558, "b": 13.096, "c": 7.561, "beta": 109.51}, "sites": [["La", "4i", 0.2548, 0, 0.7469], ["La", "8j", 0.2456, 0.3307, 0.7448], ["Sn", "2a", 0, 0, 0], ["Se", "2d", 0, 0.5, 0.5], ["Se", "4g", 0, 0.3327, 0], ["Se", "4h", 0, 0.1637, 0.5]], "relaxed_in": "r²SCAN+rVV10", "starting_structure": "a calculated one from the Alexandria database"}, "values": {"band_gap_eV": 0.0, "band_gap_with_spin_orbit_eV": 0.0}, "ground_state": {"method": "r²SCAN+rVV10", "program": "dft", "energy_above_hull_meV_per_atom": 2, "band_gap_eV": 0.0, "band_gap_with_spin_orbit_eV": 0.0, "magnetic_order": "none"}, "notes_on_the_results": {"notes": ["When HSE06 is made self-consistent with spin–orbit coupling, there is still no gap."]}, "run_times": {"this_property": ["HSE06 single point with band energies (12 atoms, 36 k-points, bands at 6 k-points): 39 s on 16 vCPUs (AMD EPYC).", "r²SCAN+SOC single point with band energies (12 atoms, 100 k-points, with a search for the band edges over many further k-points): 43 s on 16 vCPUs (AMD EPYC).", "HSE06+SOC single point with band energies (12 atoms, 36 k-points, bands at 5 k-points): 4.4 min on 32 vCPUs (AMD EPYC).", "r²SCAN single point (12 atoms, 3×3×3 k-mesh): 11 s on 4 vCPUs (AMD EPYC).", "r²SCAN single point (12 atoms, 294 k-points): 17 s on 16 vCPUs (AMD EPYC).", "r²SCAN single point with band energies (12 atoms, 135 k-points, bands at 189 k-points): 42 s on 16 vCPUs (AMD EPYC).", "Together these used 3.0 vCPU-hours."]}}